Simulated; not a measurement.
{"property": "core-level binding energies and their shifts (XPS)", "surface": "fluorinated wurtzite ZnO(10-10), with 11.9 F per nm²", "species": "BCl3 (boron trichloride), after a reaction on the surface. It is split into BCl2 (bonded to the surface's O) and Cl (bonded to the surface's Zn). Within the adsorbate 1 B–Cl bond opened. Within the slab 2 Zn–F and 1 Zn–O bonds opened and 3 Zn–F and 1 Zn–O bonds formed.", "structure_from": "r²SCAN+rVV10 in our DFT code relaxed it, after a search with a learned potential. That search was for the whole adsorbate and met this product on the way, so other products may lie lower, and the barrier to it wasn't calculated. In that functional it lies at -2.02 eV from the clean slab and the free adsorbate.", "series": ["Core levels of the products of the adsorption of chlorinating gases on fluorinated wurtzite ZnO(10-10), with 11.9 F per nm², changing the gas", "Core levels of the products of the adsorption of BCl3 on fluorinated crystalline oxides, changing the oxide", "Core levels of the products of the adsorption of BCl3 on wurtzite ZnO(10-10), changing how the surface is ended"], "slab": "The slab was cut from the bulk crystal, with 4 bilayers, of which the lowest 2 are held. Some of the top layer's O were each exchanged for two F, at places that were sought with the learned potential PET-MAD and ranked in r²SCAN+rVV10. That layer is an oxyfluoride, with about a quarter of the F below the surface. Its back has the same ending, which is held too. Here its cell has 32 F, 64 Zn, 48 O, B and 3 Cl in all, on 1.34 nm², which makes 0.75 of the added species per nm². The clean face is metastable, as a rearranged form of a slab of 144 atoms lies about 1.6 eV lower in r²SCAN+rVV10.", "definition": "A binding energy is the energy that takes one electron out of that atom's core shell, with the other electrons relaxed and the nuclei held, as in the main line of an X-ray photoelectron spectrum (XPS). It counts from the clean face's vacuum level, with the substrate's own lines held where they are on the clean face, as spectra are aligned in practice. A measured spectrum counts from the sample's Fermi level, and so lies several eV lower, so it's the distances between the lines here, the substrate's included, that compare with one. A shift is this line less the other, so that a positive one is a higher binding energy. Its initial-state part is the change in the depth of the shell's Kohn–Sham level without a hole, and its final-state part is the rest, which is negative where the hole is better screened. Satellites, multiplets and vibrations are left out.", "method": "Plane-wave PAW DFT in VASP 6.6.1, in r²SCAN, HSE06 and PBEsol, all on that one structure, with a cutoff of 450 eV, real-space projectors, Gaussian smearing of 0.05 eV, the Γ point, and the Coulomb kernel cut off across the vacuum. The PAW files are F, Zn, O, B and Cl_GW. Each energy is the difference of two self-consistent total energies, with and without the hole (ΔSCF). The hole is spherical and has no spin, and the rest of the core is frozen. The runs have no spin. The electron leaves the slab. Our own classical correction turns the thin slab, with a hole in every cell, into a thick solid with one hole. It treats the hole as a charge in a layered dielectric (after Komsa and Pasquarello, Phys. Rev. Lett. 110, 095505, 2013), whose permittivity is the slab's own answer to a field in r²SCAN. With a hole the bands' fillings are held, with few or no empty bands, so VASP's warnings of too few bands and of their order are expected. The energy is minimised until a step gains under 3 meV, or for at most 16 steps (twice, if those still gain over 30), in PBEsol from the ground state's orbitals, and then in each other functional from the last one's. That aims at the state which grows out of the ground state, though where the hole pulls an empty level down, electrons can drift into it. Charges are Bader's, from critic2, and count the hole's own. They're only a rough guide to a shift, since a hole makes its atom's basin swell, and the border between two atoms of one element moves easily. So a species' gain of Bader electrons overstates what the hole draws from the slab, most of all where its atom is bonded to the surface. A bond here is a distance within about 0.4 Å of the sum of two covalent radii.", "scale": "The calculation gives only differences, so each functional is made to match one measured line of each element, which no shift depends on: B 1s at 199.98 eV in BCl3 gas (as given by Beach, 1985); Cl 2p3/2 at 207.39 eV in HCl gas (as given by Beach, 1985); O 1s at 539.9 eV in H2O gas (as given by Ozaki et al., 2016); Zn 2p3/2 at 1021.8 eV from the Fermi level in zinc (as given by the X-Ray Data Booklet), with HSE06 made to match r²SCAN on ZnMe2 gas instead; F 1s at 694.31 eV in HF gas (as given by Beach, 1985). ", "known_errors": "Our lab check was on OH, water and small molecules on oxides, half of them on TiO₂. r²SCAN missed 14 measured shifts between two lines of one element in one sample by 0.30 eV on average, or 11% of their mean size (HSE06 by 0.31 eV and PBEsol by 0.29 eV), and by 1.1 at most, and had the right sign in 14 of the 14 of 0.2 eV or more. It missed 4 distances between lines of unlike elements by 0.34 eV on average, or 0.16% (HSE06 by 0.26 eV and PBEsol by 0.53 eV), and by 0.5 at most. That met our own marks. It had no case like this one, with such a species on this sort of substrate, so these values' errors may be larger. The scale of Zn is set in a metallic crystal, and carries over to other materials less well. On such scales r²SCAN's binding energies of gases were off from measurements by -0.1 to +0.1 eV for Sn, -1.2 to -0.3 eV for Ti, -1.1 to -0.3 eV for Cr, +0.3 to +0.4 eV for Fe and +0.2 to +0.9 eV for Co (at most 0.3%), and no other element was tested. A distance between such a line and another element's has that error too, and shifts between like compounds should be surer. On the molecules by which we chose the PAW files, r²SCAN's shifts differed on average from those of all-electron PySCF, whose whole core relaxes, by 0.10 eV for B (3%; 5 molecules; 0.12 eV in the final-state part alone), 0.09 eV for Cl (3%; 7 molecules; 0.03 eV in the final-state part alone), 0.03 eV for O (2%; 8 molecules; 0.05 eV in the final-state part alone), 0.14 eV for Zn (6%; 3 molecules; 0.29 eV in the final-state part alone) and 0.03 eV for F (3%; 8 molecules; 0.01 eV in the final-state part alone). In tests on a few insulators and semiconductors, a line moved by 0.03 eV on average and 0.16 at most with the holes twice as far apart, at the same coverage (21 holes, in PBEsol); by 0.03 eV on average and 0.10 at most with a thicker slab (9 holes, in PBEsol); by 0.01 eV on average and 0.08 at most with a finer k-mesh (15 holes, in PBEsol); by 0.03 eV on average and 0.13 at most with a cutoff of 600 eV and exact projectors (9 holes, in r²SCAN). Between our thin slabs of one compound, the distance of the substrate's own lines from each other varies by up to about 0.4 eV (0.7 in SrTiO₃). No shift of a surface species from a free molecule was checked against measurements, and such a one also has the error of the face's vacuum level. The lines are for this coverage, and include the field of the species in the other cells. In three PBEsol tests outside metals, a quarter of the coverage moved a line by 0.14 to 0.37 eV, or 14 to 27% of the species' change to the vacuum level. A line also depends on its structure: bonds 0.02 Å shorter moved one molecule's Hf 4f by 0.22 eV.", "not_calculated": "The lines of 4 further sorts of atom in or beside the species.", "substrate": {"about": "Its own lines are of a hole on one atom near the clean slab's middle, which is only 6 Å under its outermost atoms, moved by their initial-state shifts to the mean of that element's atoms there.", "binding_energy_eV": {"Zn 2p3/2": {"r²SCAN": 1027.9, "HSE06": 1028.14, "PBEsol": 1027.7}, "O 1s": {"r²SCAN": 537.17, "HSE06": 537.24, "PBEsol": 537.19}}, "standard_deviation_of_those_atoms'_levels_in_r²SCAN_eV": {"Zn": 0.08, "O": 0.09}, "electronic_permittivity_in_the_slab's_middle_in_r²SCAN": 4.2, "change_of_the_vacuum_level_from_the_clean_face's_in_r²SCAN_eV": -0.19}, "lines": [{"line": "B 1s", "atom": "B1", "which_is": "B in BCl2, bonded to 2 Cl, and to O of the surface", "atoms_like_it_with_itself": 1, "bond_lengths_ang": {"Cl": [1.75, 1.77], "surface O": [1.35]}, "height_over_the_clean_face's_outermost_heavy_atom_ang": -0.2, "binding_energy_eV": {"r²SCAN": 199.52, "HSE06": 199.64, "PBEsol": 199.33}, "shifts": [{"from": "free BCl3's B bonded to 3 Cl", "eV": {"r²SCAN": -0.46, "HSE06": -0.34, "PBEsol": -0.65}, "initial-state_part_in_r²SCAN_eV": 0.6, "final-state_part_in_r²SCAN_eV": -1.06}], "in_r²SCAN": {"bader_charge_without_and_with_the_hole_e": [2.16, 1.14], "species'_gain_of_bader_electrons_with_the_hole": 0.54, "correction_for_the_hole's_images_already_included_eV": 2.73}}, {"line": "Cl 2p3/2", "atom": "Cl2", "which_is": "Cl, bonded to 2 Zn of the surface", "atoms_like_it_with_itself": 1, "bond_lengths_ang": {"surface Zn": [2.22, 2.36]}, "height_over_the_clean_face's_outermost_heavy_atom_ang": 0.1, "binding_energy_eV": {"r²SCAN": 205.74, "HSE06": 205.85, "PBEsol": 205.64}, "shifts": [{"from": "free BCl3's Cl bonded to B", "eV": {"r²SCAN": -1.13, "HSE06": -1.04, "PBEsol": -1.23}, "initial-state_part_in_r²SCAN_eV": 0.53, "final-state_part_in_r²SCAN_eV": -1.66}], "in_r²SCAN": {"bader_charge_without_and_with_the_hole_e": [-0.56, 0.09], "species'_gain_of_bader_electrons_with_the_hole": 0.33, "correction_for_the_hole's_images_already_included_eV": 2.69}}, {"line": "Cl 2p3/2", "atom": "Cl3", "which_is": "Cl in BCl2, bonded to B", "atoms_like_it_with_itself": 2, "bond_lengths_ang": {"B": [1.75]}, "height_over_the_clean_face's_outermost_heavy_atom_ang": 0.7, "binding_energy_eV": {"r²SCAN": 206.38, "HSE06": 206.52, "PBEsol": 206.21}, "shifts": [{"from": "free BCl3's Cl bonded to B", "eV": {"r²SCAN": -0.49, "HSE06": -0.38, "PBEsol": -0.65}, "initial-state_part_in_r²SCAN_eV": 0.72, "final-state_part_in_r²SCAN_eV": -1.21}], "in_r²SCAN": {"bader_charge_without_and_with_the_hole_e": [-0.68, 0.05], "species'_gain_of_bader_electrons_with_the_hole": 0.19, "range_of_the_like_atoms'_initial-state_shifts_from_this_one_eV": [0.0, 0.13], "correction_for_the_hole's_images_already_included_eV": 2.81}}, {"line": "O 1s", "atom": "O4", "which_is": "surface O bonded to 2 Zn, and to B of the species", "atoms_like_it_with_itself": 1, "bond_lengths_ang": {"Zn": [1.94, 1.98], "species B": [1.35]}, "height_over_the_clean_face's_outermost_heavy_atom_ang": -1.5, "binding_energy_eV": {"r²SCAN": 538.79, "HSE06": 538.9, "PBEsol": 538.68}, "shifts": [{"from": "the substrate's own line", "eV": {"r²SCAN": 1.62, "HSE06": 1.66, "PBEsol": 1.49}, "initial-state_part_in_r²SCAN_eV": 0.72, "final-state_part_in_r²SCAN_eV": 0.9}], "in_r²SCAN": {"bader_charge_without_and_with_the_hole_e": [-1.45, -0.88], "correction_for_the_hole's_images_already_included_eV": 2.61}}, {"line": "Zn 2p3/2", "atom": "Zn5", "which_is": "surface Zn bonded to 2 F and O, and to Cl of the species", "atoms_like_it_with_itself": 1, "bond_lengths_ang": {"F": [1.94, 2.14], "O": [2.04], "species Cl": [2.36]}, "height_over_the_clean_face's_outermost_heavy_atom_ang": -1.3, "binding_energy_eV": {"r²SCAN": 1028.6, "HSE06": 1028.83, "PBEsol": 1028.28}, "shifts": [{"from": "the substrate's own line", "eV": {"r²SCAN": 0.7, "HSE06": 0.7, "PBEsol": 0.58}, "initial-state_part_in_r²SCAN_eV": -0.09, "final-state_part_in_r²SCAN_eV": 0.79}], "in_r²SCAN": {"bader_charge_without_and_with_the_hole_e": [1.41, 2.01], "correction_for_the_hole's_images_already_included_eV": 2.57}}, {"line": "F 1s", "atom": "F6", "which_is": "surface F bonded to 3 Zn", "atoms_like_it_with_itself": 2, "bond_lengths_ang": {"Zn": [1.98, 2.07, 2.14]}, "height_over_the_clean_face's_outermost_heavy_atom_ang": -3.0, "binding_energy_eV": {"r²SCAN": 691.11, "HSE06": 691.11, "PBEsol": 690.93}, "in_r²SCAN": {"bader_charge_without_and_with_the_hole_e": [-0.79, -0.08], "range_of_the_like_atoms'_initial-state_shifts_from_this_one_eV": [0.0, 0.25], "correction_for_the_hole's_images_already_included_eV": 2.43}}, {"line": "Zn 2p3/2", "atom": "Zn7", "which_is": "surface Zn bonded to F and 2 O, and to Cl of the species", "atoms_like_it_with_itself": 1, "bond_lengths_ang": {"F": [1.92], "O": [2.02, 2.11], "species Cl": [2.22]}, "height_over_the_clean_face's_outermost_heavy_atom_ang": -1.0, "binding_energy_eV": {"r²SCAN": 1028.77, "HSE06": 1029.01, "PBEsol": 1028.51}, "shifts": [{"from": "the substrate's own line", "eV": {"r²SCAN": 0.87, "HSE06": 0.87, "PBEsol": 0.81}, "initial-state_part_in_r²SCAN_eV": 0.42, "final-state_part_in_r²SCAN_eV": 0.45}], "in_r²SCAN": {"bader_charge_without_and_with_the_hole_e": [1.3, 1.87], "correction_for_the_hole's_images_already_included_eV": 2.6}}], "agreement_of_the_functionals": {"shifts_whose_sign_they_agree_on": 6, "shifts_whose_sign_they_disagree_on": 0, "their_mean_span": "0.19 eV, or 21% of the shifts' mean size"}, "clean_face's_top_atoms'_binding_energies_in_r²SCAN_eV": ["F bonded to 2 Zn, 0.0 Å deep: 690.70", "Zn bonded to 2 O and 2 F, 1.2 Å deep: 1028.17", "O bonded to 3 Zn, 1.8 Å deep: 536.53", "F bonded to 3 Zn, 1.9 Å deep: 691.98", "Zn bonded to 3 F and O, 1.4 Å deep: 1028.73", "Zn bonded to 3 O and F, 2.6 Å deep: 1027.94", "O bonded to 4 Zn, 2.6 Å deep: 536.99", "F bonded to 2 Zn, 0.6 Å deep: 691.15"], "structure": {"about": "In Å, with z along the outward normal. The atoms with lines are numbered, and the rest of the species and the slab's nearest atoms follow.", "cell_ang": [[12.903, 0.0, 0.0], [0.0, 10.392, 0.0], [0.0, 0.0, 24.0]], "atoms": ["B1 0.00 0.00 0.00", "Cl2 -1.62 -2.73 0.29", "Cl3 -1.37 0.59 0.92", "O4 -0.05 -0.17 -1.34", "Zn5 -3.51 -2.59 -1.11", "F6 -2.99 -6.69 -2.80", "Zn7 0.19 -3.45 -0.77", "Cl 1.52 -0.29 0.85", "F 1.85 -3.36 0.18", "Zn -1.61 0.08 -2.46", "F -4.88 -2.28 0.22", "Zn 1.45 0.49 -2.44", "Zn -3.64 -7.42 -1.07", "O -0.14 -5.24 -1.64", "O -5.10 -2.78 -2.38", "Zn -1.83 -5.00 -2.52", "O 1.47 -2.89 -2.35", "Zn -1.76 -7.35 -4.41", "F -3.44 -4.71 -1.35", "F -1.97 -2.90 -2.68", "F -3.32 -0.45 -1.72", "Zn -4.92 -7.41 -4.12", "O -1.69 -5.35 -4.46", "F -1.13 1.98 -2.71", "O -5.09 -8.13 -2.29", "Zn 1.46 -4.82 -2.65", "F -1.85 -7.23 -0.45", "O -4.99 -5.43 -4.26", "O -3.38 -8.04 -5.27", "Zn -6.41 -2.06 -0.95", "Zn -5.17 -4.72 -2.41", "Zn 2.99 -2.48 -1.14"]}, "run_times": ["the ground state of a slab in VASP, in PBEsol and then r²SCAN and then HSE06, with its answer to a field (148 atoms): 3,575 s on 16 vCPUs (Intel Xeon).", "a core hole of a slab in VASP, in PBEsol and then r²SCAN and then HSE06, 7 runs (148 atoms): 2,345 to 3,584 s each on 16 vCPUs (AMD EPYC, Intel Xeon)."]}